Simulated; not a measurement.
{"formula": "CaMgPt2Si2", "space_group": "P-3m1", "property": "surface energy and work function", "of": {"face": "(1 0 -1 0)", "terminations": ["PtSi, with PtSi at 1.21 Å beneath it as cut", "CaMg, with PtSi at 1.21 Å beneath it as cut"]}, "method": {"name": "r²SCAN on a slab", "program": "dft", "known_error": "In our r²SCAN tests, work functions were 0.2 eV too low on average and up to 0.7 (37 faces of 16 crystals), and five elements' mean surface energies within 21% of measurement; compounds' are untested."}, "notes": ["The surface stress is rough: in our test on one face of a metal, it went from 0.8 to 1.9 N/m with the mesh and the thickness.", "The slab's two sides differ, so its energy and stress are their means, and any pair of numbers is in the order of the terminations.", "The slab is bare and stoichiometric. A learned potential (PET-OMat) chose its cut and starting positions, from which r²SCAN relaxed it, with its middle held. A reconstruction may have been missed, and no other thickness was tried.", "The values leave out spin–orbit coupling."], "caution": "Some of these results are doubtful; see the notes after them.", "structure": {"cell": {"a": 4.205, "c": 7.078}, "sites": [["Ca", "1a", 0, 0, 0], ["Mg", "1b", 0, 0, 0.5], ["Pt", "2d", "1/3", "2/3", 0.3065], ["Si", "2d", "1/3", "2/3", 0.7008]], "relaxed_in": "r²SCAN", "starting_structure": "a calculated one from the Alexandria database", "slab": {"atoms": 24, "thickness_A": 14.6, "surface_cell": {"a": 4.2, "b": 7.08, "gamma": 90.0}}}, "values": {"mean_surface_energy_J_per_m2": 1.4, "work_function_eV": [4.69, 2.89], "mean_tensile_surface_stress_averaged_over_directions_N_per_m": 0.6, "outer_atoms_move_out_from_slab_middle_A": [{"Pt": -0.24, "Si": -0.1}, {"Ca": -0.39, "Mg": 0.01}]}, "ground_state": {"method": "r²SCAN", "program": "dft", "energy_above_hull_meV_per_atom": 26, "magnetic_order": "none"}, "notes_on_the_results": {"notes": ["The cut breaks 10.1 Ca–Pt (3.26 Å), 10.1 Ca–Si (3.22 Å), 10.1 Mg–Pt (2.79 Å), 10.1 Mg–Si (2.81 Å) and 6.7 Pt–Si (2.43 Å) bonds per nm², for the two new faces together.", "Another cut of this face gives 1.42 J/m², as the mean of its two sides.", "Another cut of this face, which the learned potential puts about as low or lower, wasn't calculated to the end or failed a check."]}, "run_times": {"this_property": ["The learned potential PET-OMat, first guess at the structure, which DFT may not use (6 atoms): 8 s on 4 vCPUs (AMD EPYC).", "The learned potential PET-OMat, screening and relaxations of candidate slabs, 3 runs (at most 112 atoms): from 50 s (1 face) to 2.8 min (12 faces) on 16 vCPUs (AMD EPYC), summing to 4.6 min.", "r²SCAN relaxation in a fixed cell, 7 runs (cell with vacuum): from 24 s (12 atoms, 81 k-points, 5 steps) to 3.1 min (30 atoms, 45 k-points, 7 steps) on 16 vCPUs (Intel Xeon), summing to 15 min.", "r²SCAN single point, 4 runs: from 23 s (6 atoms, 1,690 k-points) to 90 s (6 atoms, 1,911 k-points) on 4 vCPUs (Intel Xeon), summing to 4.1 min.", "r²SCAN single point, 10 runs: from 37 s (12 atoms, 1,040 k-points) to 2.6 min (60 atoms, 49 k-points, cell with vacuum) on 16 vCPUs (Intel Xeon), summing to 14 min.", "Together these used 9.2 vCPU-hours.", "These runs were for 7 cuts of its faces together."]}}